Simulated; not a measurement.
{"formula": "Li4GeRuO6", "space_group": "C2", "property": "refractive index and optical absorption", "method": {"name": "r²SCAN by independent particles, moved to HSE06's gap, without excitons, local fields, phonons or spin–orbit coupling", "program": "dft", "known_error": "We have no test on magnets, and in our tests on 54 other crystals with direct gaps over 1.2 eV, it missed the refractive index measured below the gap by 3% on average."}, "notes": ["The onsets share the error of HSE06's gap. In our one test on a magnet of a 4d or 5d metal HSE06's gap was about 2 eV wider than the measured one, and in 44 magnetic insulators of 3d metals it missed by 0.7 eV on average.", "Coordinates of k are in the reciprocal axes of the conventional cell.", "The remaining notes are on the crystal's structure and ground state.", "r²SCAN can choose the wrong magnetic order, or give one to a crystal that really has none."], "caution": "Some of these results are doubtful; see the notes after them.", "structure": {"cell": {"a": 5.071, "b": 8.764, "c": 5.059, "beta": 109.91}, "sites": [["Li", "2a", 0, 0, 0], ["Li", "2a", 0, 0.3255, 0], ["Li", "2a", 0, 0.6625, 0], ["Li", "2b", 0, 0.1628, 0.5], ["Ge", "2b", 0, 0.4955, 0.5], ["Ru", "2b", 0, 0.8297, 0.5], ["O", "4c", 0.2191, 0.6553, 0.7291], ["O", "4c", 0.2344, 0.4876, 0.276], ["O", "4c", 0.2447, 0.3447, 0.727]], "relaxed_in": "r²SCAN", "starting_structure": "a calculated one from the Open Quantum Materials Database"}, "values": {"refractive_index_at_long_wavelengths": 2.21, "electronic_permittivity": 4.89, "refractive_index_at_589_nm": 2.01, "refractive_index_at_589_nm_by_polarisation": {"at 5° from a": 2.01, "along b": 2.08, "nearly perpendicular to the ab plane": 2.02}, "birefringence_at_long_wavelengths": 0.323, "birefringence_at_589_nm": 0.073, "abbe_number": null, "onset_of_direct_absorption_at_1_per_μm_eV": 1.78, "onset_above_band_gap_eV": 0.04, "onset_of_direct_absorption_at_10_per_μm_eV": 1.82, "direct_absorption_at_589_nm_per_μm": 17, "efficiency_of_an_ideal_solar_cell_0.5_μm_thick_by_direct_absorption_percent": 23.1}, "ground_state": {"method": "r²SCAN", "program": "dft", "energy_above_hull_meV_per_atom": 12, "magnetic_order": "ferromagnetic", "kind_of_order_is_decided_in_this_method": false}, "notes_on_the_results": {"notes": ["Every transition is moved up by 1.51 eV, which makes the least direct gap 1.78 eV, as in HSE06. The band gap in HSE06 is 1.74 eV, and without phonons nothing is absorbed between the two.", "The transition across r²SCAN's least direct gap, at a point near k = (0.69, 0, −0.52), is weak: its Kane energy 2|p|²/m is 0.06 eV, as a mean over polarisations. No transition at that point up to 3.0 eV higher has a mean Kane energy of 1 eV. But absorption is strong just above that gap, so the transition across the least direct gap doesn't describe the edge.", "The polarisations' onsets lie close together: their spread, from where one reaches 1 per μm to where all do, is 0.05 eV.", "Up to 9 eV, the mean ε₂, smoothed by 0.1 eV, has peaks of 5.0 at 1.9 eV, 2.8 at 4.8 eV and 6.8 at 7.6 eV.", "Light of 589 nm lies above the direct gap, so the index there is the real part of a complex one, which we haven't tested and which can change fast with the wavelength. The mean index doesn't rise from 656 nm to 486, where it is 3.05 and 1.53, so it has no Abbe number.", "Sunlight (AM1.5G) offers 21.4 mA/cm² above the band gap of 1.74 eV, of which a film 500 nm thick on a mirror, with no reflection at its front, absorbs 17.5. With only the radiative loss of a perfect absorber with that gap, a film's efficiency would be 23.1%. That is as uncertain as the absorption near the edge.", "The shift exceeds the gap that it corrects, so the strength of the absorption near the edge is uncertain. Where that absorption is strong, the index is uncertain too, even at long wavelengths. In a magnet one shift for all transitions is crude, and those within an ion's own shell, which colour many such crystals, are missing.", "HSE06 can hold up moments and open a false gap in a compound of a 4d or 5d metal that is really a metal, as many ruthenates and molybdates are.", "The remaining notes are on the crystal's structure and ground state.", "The magnetic order is undecided, since the lowest states are too close to rank with confidence.", "The gap depends on the order: in r²SCAN and on the same k-points, another state, with opposed spins and no net moment, has a gap that is 0.10 eV wider.", "Without a U, the gap in r²SCAN of a compound with moments on an open d shell can be several times too narrow.", "The ground state leaves out spin–orbit coupling, which is strong on Ru, and can change or remove the moments, and with them the order and any gap."]}, "run_times": {"this_property": ["HSE06 single point with band energies (12 atoms, 4×4×4 k-mesh, bands at 3 k-points, spin-polarised): 47 s on 16 vCPUs (Intel Xeon).", "r²SCAN single point with independent-particle optics (12 atoms, 450 k-points, 73 bands, k·p interpolation between the k-points, spin-polarised): 63 s on 16 vCPUs (Intel Xeon).", "r²SCAN single point with independent-particle optics (12 atoms, 450 k-points, 1 k-point for the optics, 19 empty bands, spin-polarised): 5.5 min on 16 vCPUs (Intel Xeon).", "Together these used 1.9 vCPU-hours."]}}